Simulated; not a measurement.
{"formula": "Ge2SeS", "space_group": "Pmc2_1", "property": "orbital make-up of the electronic states", "method": {"name": "r²SCAN+rVV10, with Löwdin's projections of the states", "program": "our DFT code", "known_error": "In our tests on 61 crystals, our DFT code and VASP agreed within 0.05 eV on a centre and 1 point on a share nine times in ten, but another choice of orbitals often changes a share by 10 to 60% of itself, and typically moves a centre by 0.1 eV, or by 0.3 for an early metal's d and 0.7 for a metal's p."}, "notes": ["Our DFT code projects the states on free atoms' orbitals, made orthogonal by Löwdin's method, and our own script averages over energy, so counts and shares are approximate.", "A shell's centre is the mean energy of the middle 80% of its filled states, over all its element's atoms, and its marks are the means around their 10% and 90% points. Its count includes its share of the bonds, so a formally empty shell has one too.", "Energies are from the valence-band top, and states are counted down to −17 eV. A shell may have gaps between its marks, so its centre is a mean and needn't be a level. Weight in a distant band can pull a mark far out, and the centre too.", "The shares of the highest filled and the lowest empty state are means over any states that are degenerate with them. Those within 0.3 eV can differ, since a flatter band nearby can outweigh that state.", "The rest of the states lies in shells that aren't named, such as most elements' outer s, or in no orbital, as between the atoms.", "These states are calculated without spin–orbit coupling, which would split Se 4p.", "The remaining notes are on the crystal's structure and ground state.", "The gap in r²SCAN+rVV10 is typically 20 to 30% too narrow, by our tests."], "structure": {"cell": {"a": 3.703, "b": 4.499, "c": 10.748}, "sites": [["Ge", "2a", 0, 0.1086, 0], ["Ge", "2b", 0.5, 0.3558, 0.2485], ["Se", "2a", 0, 0.2617, 0.7685], ["S", "2b", 0.5, 0.2392, 0.4682]], "relaxed_in": "r²SCAN+rVV10", "starting_structure": "a calculated one from the Materials Project"}, "values": {"filled_shells": {"Ge 4s": {"electrons_per_atom": 1.8, "centre_eV": -6.8, "lower_mark_eV": -11.5, "upper_mark_eV": -1.1}, "Ge 4p": {"electrons_per_atom": 2.0, "centre_eV": null, "lower_mark_eV": null, "upper_mark_eV": -1.1}, "Se 4p": {"electrons_per_atom": 4.3, "centre_eV": -3.14, "lower_mark_eV": -7.2, "upper_mark_eV": -0.9}, "S 3p": {"electrons_per_atom": 4.4, "centre_eV": -3.47, "lower_mark_eV": -7.5, "upper_mark_eV": -1.1}}, "shares_within_0.3_eV_of_the_valence_band_top_percent": {"Se 4p": 34, "Ge 4s": 24, "S 3p": 24, "Ge 4p": 15, "the rest": 2}, "shares_within_0.3_eV_of_the_conduction_band_bottom_percent": {"Ge 4p": 60, "Se 4p": 10, "Ge 4s": 8, "S 3p": 7, "the rest": 15}, "shares_of_the_highest_filled_state_percent": {"S 3p": 33, "Se 4p": 30, "Ge 4s": 21, "Ge 4p": 14, "the rest": 2}, "shares_of_the_lowest_empty_state_percent": {"Ge 4p": 69, "Ge 4s": 9, "S 3p": 5, "Se 4p": 5, "the rest": 13}}, "ground_state": {"method": "r²SCAN+rVV10", "program": "our DFT code", "energy_above_hull_meV_per_atom": 31, "magnetic_order": "none"}, "notes_on_the_results": {"notes": ["Part of Ge 4p lies far down, among the s bands, which pull its lower mark down to −12.7 eV, and can pull its centre too, which comes out at −4.17 eV, so neither is given as a value."]}, "run_times": {"this_property": ["Our DFT code, r²SCAN+rVV10 single point with density of states (8 atoms, 126 k-points, 1,170-point k-mesh for the density of states): 19 s on 16 vCPUs (AMD EPYC)."]}}